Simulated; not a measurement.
{"formula": "La5RhAu2N", "space_group": "Cmc2_1", "property": "Bader charges", "method": {"name": "r²SCAN, with Bader's analysis of the density", "program": "our DFT code", "known_error": "In our tests on over 100 crystals, our DFT code's and VASP's mean charges of an element differed by 0.01 e in the median, and by about 0.3 e at most, in perchlorates, where our DFT code's match a calculation with all the electrons."}, "notes": ["Sites are numbered by element in the order of the structure's list, and are given only where an element's atoms differ by 0.05 e or more.", "A Bader charge is not an oxidation state: in a salt it's usually smaller, and in an alloy it also counts how the atoms share the space.", "Our own script averages the atoms' charges, and gives any maximum of the density on a bond between two like atoms of a non-metal or metalloid to those atoms.", "Electrons between the atoms, as in an electride, count as an atom's unless the density has a maximum there.", "The values leave out spin–orbit coupling."], "values": {"mean_charges_e": {"La": 1.41, "Rh": -1.71, "Au": -1.8, "N": -1.73}, "charges_of_unlike_sites_e": {"La1": 1.47, "La2": 1.35, "La3": 1.42, "La4": 1.26, "La5": 1.53}, "mean_basin_volumes_Å3": {"La": 25.3, "Rh": 30.4, "Au": 38.6, "N": 16.9}}, "structure": {"cell": {"a": 4.139, "b": 18.082, "c": 13.413}, "sites": [["La", "4a", 0, 0.0036, 0], ["La", "4a", 0, 0.1442, 0.2297], ["La", "4a", 0, 0.183, 0.6074], ["La", "4a", 0, 0.2178, 0.9014], ["La", "4a", 0, 0.4588, 0.237], ["Rh", "4a", 0, 0.2936, 0.2555], ["Au", "4a", 0, 0.3674, 0.548], ["Au", "4a", 0, 0.3917, 0.9063], ["N", "4a", 0, 0.0507, 0.6522]], "relaxed_in": "r²SCAN", "starting_structure": "a calculated one from the Alexandria database"}, "ground_state": {"method": "r²SCAN", "program": "our DFT code", "energy_above_hull_meV_per_atom": 25, "magnetic_order": "none"}, "run_times": {"this_property": ["Our DFT code, r²SCAN single point with Bader charges (18 atoms, 180 k-points): 66 s on 16 vCPUs (Intel Xeon)."]}}